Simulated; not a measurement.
{"formula": "TlZnInCl4", "space_group": "P2_1/m", "property": "refractive index and optical absorption", "method": {"name": "r²SCAN+rVV10 by independent particles, moved to HSE06's gap, without excitons, local fields, phonons or spin–orbit coupling", "program": "dft", "known_error": "In our tests on 54 crystals with direct gaps over 1.2 eV, it missed the refractive index measured below the gap by 3% on average, while Abbe numbers were about a quarter too high, and absorption near the edge was often only half the measured."}, "notes": ["If p, d or f levels of Tl form a band edge, spin–orbit coupling mixes them, which can brighten a weak or forbidden transition, though not one that parity forbids, and can shrink the spread between polarisations.", "The onsets share the error of HSE06's gap. In our tests on ten halides of Tl or Pb, HSE06 without spin–orbit coupling missed the measured gap by 0.3 eV on average, either way.", "In our tests on five halides of Tl or Pb, HSE06's gap with the coupling was 0.4 to 1.0 eV narrower than the measured one.", "Coordinates of k are in the reciprocal axes of the conventional cell.", "The remaining notes are on the crystal's structure and ground state.", "Without spin–orbit coupling, the gap in r²SCAN+rVV10 of a halide of Tl or Pb is typically about 10% too narrow.", "With spin–orbit coupling a gap in r²SCAN+rVV10 is usually too narrow, so it needn't be nearer the real one than the gap without."], "caution": "Some of these results are doubtful; see the notes after them.", "structure": {"cell": {"a": 6.594, "b": 6.883, "c": 9.062, "beta": 109.94}, "sites": [["Tl", "2e", 0.1928, 0.25, 0.0271], ["Zn", "2e", 0.8059, 0.25, 0.225], ["In", "2e", 0.3047, 0.25, 0.5795], ["Cl", "2e", 0.5672, 0.25, 0.3512], ["Cl", "2e", 0.643, 0.25, 0.9605], ["Cl", "4f", -0.0343, 0.4943, 0.7044]], "relaxed_in": "r²SCAN+rVV10", "starting_structure": "a calculated one from the Alexandria database"}, "values": {"refractive_index_at_long_wavelengths": 2.01, "electronic_permittivity": 4.04, "refractive_index_at_589_nm": 2.08, "refractive_index_at_589_nm_by_polarisation": {"along b": 2.04, "nearly perpendicular to the bc plane": 2.07, "at 7° from c": 2.12}, "birefringence_at_long_wavelengths": 0.067, "birefringence_at_589_nm": 0.076, "abbe_number": 19, "onset_of_direct_absorption_at_1_per_μm_eV": 4.1, "onset_above_band_gap_eV": 0.2, "onset_of_direct_absorption_at_10_per_μm_eV": 4.48, "direct_absorption_at_589_nm_per_μm": 0, "efficiency_of_an_ideal_solar_cell_0.5_μm_thick_by_direct_absorption_percent": 0.0}, "ground_state": {"method": "r²SCAN+rVV10", "program": "dft", "energy_above_hull_meV_per_atom": 4, "magnetic_order": "none"}, "notes_on_the_results": {"notes": ["Every transition is moved up by 0.55 eV, which makes the least direct gap 3.98 eV, as in HSE06. The band gap in HSE06 is 3.89 eV, and without phonons nothing is absorbed between the two.", "The transition across r²SCAN+rVV10's least direct gap, at a point near k = (0.5, 0.32, 0), is weak: its Kane energy 2|p|²/m is 0.49 eV, as a mean over polarisations. The first transition at that point whose mean Kane energy is 1 eV or more lies 0.44 eV higher.", "Some polarisation reaches 1 per μm at 4.00 eV, and at 4.34 eV all of them do, a spread of 0.34 eV. The first polarisation lies along b and the last at 16° from c, 90° apart.", "Up to 11 eV, the mean ε₂, smoothed by 0.1 eV, has peaks of 4.2 at 5.0 eV and 6.1 at 6.3 eV.", "Spin–orbit coupling, which is left out, narrows the least direct gap by 0.22 eV, and may move the onsets by as much."]}, "run_times": {"this_property": ["HSE06 single point with band energies (14 atoms, 18 k-points, bands at 9 k-points): 22 s on 16 vCPUs (Intel Xeon).", "r²SCAN+rVV10 single point with independent-particle optics (14 atoms, 54 k-points, 135 bands, k·p interpolation between the k-points): 90 s on 4 vCPUs (Intel Xeon).", "r²SCAN+rVV10 single point with independent-particle optics (14 atoms, 54 k-points, 1 k-point for the optics, 30 empty bands): 28 s on 4 vCPUs (Intel Xeon).", "Together these used 14 vCPU-minutes."]}}